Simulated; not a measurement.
{"formula": "VCrIrPt", "space_group": "Pmmm", "property": "magnetic ground state among collinear orders", "method": {"name": "r²SCAN", "program": "dft", "known_error": "On metals of V to Ni other than oxides and halides in our tests, it told rightly whether a magnet has a net moment or is an antiferromagnet in 82 of 96, made strong magnets' net moments 14% too large on average, and gave moments to 13 of 22 that have no magnetic order. Its competing phases and elements may have used any of our builds. Put on one zero, their energies agreed within 0.13 meV per atom in nine of ten, but about one magnetic run in fifty ended in another state."}, "notes": ["The moments are spins alone, and a site's is that within a sphere whose radius is about 0.4 of its atom's shortest bond.", "The values with spin–orbit coupling rest on a further run, with no atom moved and the spins started along c. All the others leave it out.", "Moments that are too large can reverse the polarisation's sign, as they do in iron.", "r²SCAN puts the magnetic metals Cr, Fe and Co too low in energy beside many of their compounds, so one that has been made can seem unstable, most of all where that element is among its competing phases.", "In our tests r²SCAN made most magnetic metals' net moments too large, a few by over half. A weak moment can be several times too large, and even a large one may not be real."], "caution": "Some of these results are doubtful; see the notes after them.", "values": {"magnetic_order": "ferrimagnetic", "kind_of_order_is_decided_in_this_method": true, "net_moment_μB_per_formula_unit": 1.5, "magnetisation_T": 0.31, "site_moments_μB": {"V": -1.17, "Cr": 2.64}, "spin_polarisation_at_fermi_level_percent": -38, "with_spin_orbit": {"sizes_of_spin_moments_μB": {"V": 1.16, "Cr": 2.63}, "net_spin_moment_μB_per_formula_unit": 1.5}, "without_it_on_the_same_k_points": {"sizes_of_spin_moments_μB": {"V": 1.17, "Cr": 2.64}, "net_spin_moment_μB_per_formula_unit": 1.51}, "list_of_orders": [{"order": "the ground state's order (spins opposed in all of the Cr–V pairs at 2.73 Å, none of the V–V pairs at 3.74 Å and none at 3.83 Å)", "energy_meV_per_magnetic_atom": 0}, {"order": "spins opposed in half of the Cr–V pairs at 2.73 Å, all of the V–V pairs at 3.74 Å and all at 3.83 Å", "energy_meV_per_magnetic_atom": 59}, {"order": "spins opposed in all of the Cr–V pairs at 2.73 Å, all of the V–V pairs at 3.74 Å and none at 3.83 Å", "energy_meV_per_magnetic_atom": 75}]}, "structure": {"cell": {"a": 3.733, "b": 3.829, "c": 3.896}, "sites": [["V", "1a", 0, 0, 0], ["Cr", "1g", 0, 0.5, 0.5], ["Ir", "1f", 0.5, 0.5, 0], ["Pt", "1d", 0.5, 0, 0.5]], "relaxed_in": "r²SCAN", "starting_structure": "a calculated one from the Alexandria database"}, "ground_state": {"method": "r²SCAN", "program": "dft", "energy_above_hull_meV_per_atom": 75}, "notes_on_the_results": {"notes": ["By their coarse meshes of k-points, the list's energies can be several meV off.", "The polarisation is averaged over about 0.1 eV, and is negative since it favours the minority spin.", "Spins are opposed in all of the Cr–V pairs at 2.73 Å and in none of the Cr–Cr pairs at 3.73 Å.", "This is the lowest state found from 11 collinear starts. The list's distances and energies, per V or Cr atom, are from rougher runs with fewer k-points, on the structure relaxed from parallel spins. Some spins of a parallel start turned over by themselves, so there is no relaxed parallel state to compare with. The list leaves out further states, from +102 up."]}}